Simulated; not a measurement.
{"formula": "RaMn(AsO4)2", "space_group": "C2/m", "property": "magnetic ground state among collinear orders", "method": {"name": "r²SCAN+U (U = 1.7 eV on Mn)", "program": "dft", "known_error": "On oxides and halides with a U in our tests, it told rightly whether a magnet has a net moment or is an antiferromagnet in 158 of 184, missed measured ordered moments by 0.3 μB on average, and gave an order to 10 of 11 that really have none."}, "notes": ["The moments are spins alone, and a site's is that within a sphere whose radius is about 0.4 of its atom's shortest bond.", "The values with spin–orbit coupling rest on a further run, with no atom moved and the spins started along c. All the others leave it out.", "Nearly all the compounds of Ra from which the hull is built are copies of like elements' compounds, so a missing competing phase is likelier than usual.", "In our tests on oxides, the gap in r²SCAN with a U missed measured ones by 0.5 eV on average, and was about as often too wide as too narrow."], "caution": "Some of these results are doubtful; see the notes after them.", "structure": {"cell": {"a": 8.174, "b": 5.351, "c": 7.953, "beta": 95.27}, "sites": [["Ra", "2a", 0, 0, 0], ["Mn", "2c", 0, 0, 0.5], ["As", "4i", 0.3722, 0, 0.6869], ["O", "4i", 0.229, 0, 0.5215], ["O", "4i", 0.318, 0, 0.8835], ["O", "8j", 0.003, 0.2447, 0.3264]], "relaxed_in": "r²SCAN+U (U = 1.7 eV on Mn)", "starting_structure": "a guess, made by putting other elements into another crystal's structure, with its cell estimated from like compounds, by learned potentials and a fit to DFT's volumes"}, "values": {"magnetic_order": "antiferromagnetic", "kind_of_order_is_decided_in_this_method": true, "net_moment_μB_per_formula_unit": 0.0, "site_moments_μB": {"Mn": [2.57, -2.57]}, "with_spin_orbit": {"sizes_of_spin_moments_μB": {"Mn": 2.57}}, "without_it_on_the_same_k_points": {"sizes_of_spin_moments_μB": {"Mn": 2.57}}, "list_of_orders": [{"order": "the ground state's order (spins opposed in half of the Mn–Mn pairs at 4.88 Å and all at 7.95 Å)", "energy_meV_per_magnetic_atom": -5.7}, {"order": "spins opposed in half of the Mn–Mn pairs at 4.88 Å and none at 7.95 Å", "energy_meV_per_magnetic_atom": -5.5}, {"order": "spins opposed in all of the Mn–Mn pairs at 4.88 Å and all at 7.95 Å", "energy_meV_per_magnetic_atom": -2.9}, {"order": "spins opposed in all of the Mn–Mn pairs at 4.88 Å and none at 7.95 Å", "energy_meV_per_magnetic_atom": -2.7}, {"order": "parallel spins", "energy_meV_per_magnetic_atom": 0}]}, "ground_state": {"method": "r²SCAN+U", "program": "dft", "energy_above_hull_meV_per_atom": 0}, "notes_on_the_results": {"notes": ["By their coarse meshes of k-points, the list's energies can be several meV off.", "Spins are opposed in half of the Mn–Mn pairs at 4.88 Å and in all at 5.35 Å. The spins form alternating (1 1 −1) layers, 4.0 Å apart.", "This is the lowest state found from seven collinear starts. The list's distances and energies, per Mn, are from rougher runs with fewer k-points, on the structure relaxed from parallel spins. With the full k-points, and relaxed only where that promised a gain, this state lies 5.6 meV per Mn below parallel spins. Relaxing this order promised next to no gain, so its structure is the one to which the parallel start relaxed. The list leaves out further states, from −0.2 up."]}}